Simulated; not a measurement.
{"formula": "BaMnO3", "space_group": "P6_3/mmc", "property": "orbital make-up of the electronic states", "method": {"name": "r²SCAN+U (U = 1.7 eV on Mn), with Löwdin's projections of the states", "program": "our DFT code", "known_error": "In our tests on eleven compounds of Cr to Ni, VASP's U, which acts on other orbitals than our DFT code's, gave the d states 1 to 9 points more of the valence edge, in one made the lowest empty state another band's, and moved the d states' centre up by up to 0.4 eV and the anion's p down by up to 0.6 in the five where those were compared, while another choice of orbitals often changes a share by 10 to 60% of itself."}, "notes": ["Our DFT code projects the states on free atoms' orbitals, made orthogonal by Löwdin's method, and our own script averages over energy, so counts and shares are approximate.", "A shell's centre is the mean energy of the middle 80% of its filled states, over all its element's atoms, and its marks are the means around their 10% and 90% points. Its count includes its share of the bonds, so a formally empty shell has one too.", "What a shell has below the lowest energy that is counted, as in the 2s bands of N, O and F, is left out, so its count can be short.", "Energies are from the valence-band top, and states are counted down to −12 eV, or −17 for Ba 5p. A shell may have gaps between its marks, so its centre is a mean and needn't be a level. Weight in a distant band can pull a mark far out, and the centre too.", "The U lowers the filled states of the shell that it acts on and raises the empty ones, so these figures depend on its size.", "The shares of the highest filled and the lowest empty state are means over any states that are degenerate with them. Those within 0.3 eV can differ, since a flatter band nearby can outweigh that state.", "The rest of the states lies in shells that aren't named, such as most elements' outer s, or in no orbital, as between the atoms. Most metals' empty p shells aren't projected on, so their neighbours' counts and shares take in part of that weight.", "The empty d shell of Ba is projected on for the shares, and not for the counts.", "The d shell of Ba is wide enough to take in part of the neighbours' states, so its weight in the filled states can be too high.", "These states are calculated without spin–orbit coupling, which would split Ba 5p.", "The remaining notes are on the crystal's structure and ground state.", "In our tests on oxides, the gap in r²SCAN with a U missed measured ones by 0.5 eV on average, and was about as often too wide as too narrow.", "r²SCAN+U can choose the wrong magnetic order, or give one to a crystal that really has none."], "structure": {"cell": {"a": 5.715, "c": 4.842}, "sites": [["Ba", "2c", "1/3", "2/3", 0.25], ["Mn", "2a", 0, 0, 0], ["O", "6h", 0.8517, 0.7034, 0.25]], "relaxed_in": "r²SCAN+U (U = 1.7 eV on Mn)", "starting_structure": "a measured one from the Crystallography Open Database"}, "values": {"filled_shells": {"Ba 5p": {"electrons_per_atom": 5.9, "centre_eV": -10.6, "lower_mark_eV": -10.8, "upper_mark_eV": -9.8}, "Mn 3d": {"electrons_per_atom": 4.8, "centre_eV": -3.5, "lower_mark_eV": -5.3, "upper_mark_eV": -0.8}, "O 2p": {"electrons_per_atom": 5.1, "centre_eV": -2.1, "lower_mark_eV": -4.4, "upper_mark_eV": -0.4}}, "shares_within_0.3_eV_of_the_valence_band_top_percent": {"O 2p": 93, "Mn 3d": 3, "Ba 5d": 1, "the rest": 2}, "shares_within_0.3_eV_of_the_conduction_band_bottom_percent": {"Mn 3d": 60, "O 2p": 30, "Ba 5d": 6, "the rest": 4}, "shares_of_the_highest_filled_state_percent": {"O 2p": 99, "the rest": 1}, "shares_of_the_lowest_empty_state_percent": {"Mn 3d": 59, "O 2p": 25, "Ba 5d": 13, "the rest": 3}}, "ground_state": {"method": "r²SCAN+U", "program": "our DFT code", "energy_above_hull_meV_per_atom": 0, "magnetic_order": "antiferromagnetic"}, "notes_on_the_results": {"notes": ["The highest energy at which Ba 5p holds most of the states is −10.30 eV, and the next band begins 4.25 eV above that."]}, "run_times": {"this_property": ["Our DFT code, r²SCAN+U single point with density of states, 2 runs (20 atoms, 75 k-points, 720-point k-mesh for the density of states, spin-polarised): 45 to 52 s each on 16 vCPUs (AMD EPYC).", "Of these, the runs added for the analysis of the shells used 14 vCPU-minutes.", "Of these, the runs added for the analysis of the band edges used 12 vCPU-minutes."]}}